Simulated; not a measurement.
{"formula": "MgCdTe2", "space_group": "P3m1", "property": "point defect", "of": {"defect": "N on Te's site", "site": ["Te", "1b", "1/3", "2/3", 0.1175]}, "method": {"name": "HSE06 supercell at one k-point, with the atoms held where r²SCAN+rVV10 left them after a search in PBEsol, and corrected for its size", "program": "VASP 6.6.1, with our DFT code for the band gap and the permittivities, and pydefect 0.10.1 for the correction", "known_error": "Only two deep acceptors' levels were checked, which were 0.06 and 0.13 eV deeper than measured."}, "notes": ["Only the nearest neighbours are listed, so longer bonds may be left out.", "The remaining notes are on the crystal's structure and ground state.", "The gap in r²SCAN+rVV10 is typically 20 to 30% too narrow, by our tests.", "With spin–orbit coupling a gap in r²SCAN+rVV10 is usually too narrow, so it needn't be nearer the real one than the gap without."], "caution": "Some of these results are doubtful; see the notes after them.", "structure": {"cell": {"a": 4.584, "c": 7.483}, "sites": [["Mg", "1a", 0, 0, 0], ["Cd", "1b", "1/3", "2/3", 0.4951], ["Te", "1a", 0, 0, 0.6266], ["Te", "1b", "1/3", "2/3", 0.1175]], "relaxed_in": "r²SCAN+rVV10", "starting_structure": "a calculated one from the Alexandria database"}, "values": {"host_band_gap_eV": 2.22, "stable_charges": [0, -1], "transition_levels": [{"charges": "0/-1", "above_valence_band_eV": 0.24, "below_conduction_band_eV": 1.98}]}, "ground_state": {"method": "r²SCAN+rVV10", "program": "our DFT code", "energy_above_hull_meV_per_atom": 4, "magnetic_order": "none"}, "notes_on_the_results": {"notes": ["Charges from +1 to −1 were calculated, in a supercell of 48 atoms whose images lie 11.8 Å apart. There, at one mean-value k-point, away from Γ, VASP relaxed ten defect structures with PBEsol, and then, with r²SCAN+rVV10, the best at each charge that the defect held. A relaxation stops, often at its first step in the second functional, once it is predicted to gain under 4 meV more in the first or 8 meV in the second, and that gain is counted. One that runs out of steps may have up to 50 meV left. The size correction (after Kumagai and Oba) uses a static permittivity of 8.5 to 8.7 by axis. Of two sites it is on the one that is lowest at a charge of −1, by 0.70 eV in PBEsol. Its other charges were started only there, and on another site its levels may differ.", "VASP then ran HSE06 on five of the defect's structures and on the perfect cell, with the atoms held. Those are the states that were stable in r²SCAN or might become so, and the hybrid hasn't tested any other charge. The valence-band top is the perfect cell's highest level, moved by r²SCAN's step from its k-point to the true top, and the gap of 2.2 eV is HSE06's by our DFT code. These values leave out spin–orbit coupling, which narrows the ground state's gap by 0.25 eV.", "As the Fermi level rises through the gap, the defect's charge goes from 0 to −1. (0/−1) lies 0.24 eV above the valence-band top and 1.98 eV below the conduction-band bottom. No positive state was found to be stable in the gap (though the crossing (+1/0) lies only 0.17 eV inside the valence band).", "Counting from the valence-band top, the study from r²SCAN+rVV10's energies, in the same gap, has (0/−1) shallow, about 0.15 eV from the valence-band top by a hydrogen-like model.", "At a charge of −1, it has 3 Mg at 2.04 Å and 1 Cd at 2.22 Å, where Te had 3 Mg at 2.79 Å and 1 Cd at 2.83 Å, and 3 Mg atoms have moved 0.7 Å towards the defect's site. At a charge of 0, with one unpaired electron and 92% of the atoms' spin on one N, it has 3 Mg at 2.05 Å, where Te had 3 Mg at 2.79 Å and 1 Cd at 2.83 Å (of which 1 Cd is now 4.42 Å away), and lies 0.7 Å off the site, and one Cd atom has moved 0.9 Å away from the defect's site.", "Another form of this crystal is 1 meV per atom lower, so this one may be unstable to a distortion that this supercell can't hold."]}, "run_times": {"this_property": ["Our DFT code, r²SCAN single point, 2 runs (4 atoms): 5 s (75 k-points) and 7 s (320 k-points) on 4 vCPUs (AMD EPYC).", "Our DFT code, r²SCAN single point with band energies, 3 runs (4 atoms): from 5 s (75 k-points, bands at 7 k-points) to 9 s (75 k-points, bands at 68 k-points) on 4 vCPUs (AMD EPYC), summing to 22 s.", "Our DFT code, HSE06 single point with band energies (4 atoms, 75 k-points, bands at 1 k-point): 17 s on 16 vCPUs (AMD EPYC).", "Our DFT code, r²SCAN DFPT Γ-point phonons, permittivity and Born charges with their ground state (4 atoms, 144 k-points, further k-points of its own for the field's response): 69 s on 4 vCPUs (AMD EPYC).", "pydefect, finite-size charge corrections, 14 runs: 2 to 3 s each on 4 vCPUs, summing to 34 s.", "Its runs, timed or not, include those on the perfect crystal, and the semilocal search for the defect's structures."]}}